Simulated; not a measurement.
{"formula": "TiV7O12", "space_group": "P1", "property": "effective masses", "method": {"name": "r²SCAN+U without spin–orbit coupling or phonons, as the bare bands' conductivity masses, averaged over each edge's carriers at 300 K", "program": "The DFT code and BoltzTraP2 26.3.1"}, "notes": ["A carrier's mass is the harmonic mean over directions.", "The distance to the next band is the least at one k-point, among the states within 0.1 eV of the edge.", "The moments are held in their order, which a real crystal may have lost at 300 K. Another order, even of nearly the same energy, can halve or double a heavy mass.", "Values are capped at 50 mₑ. A heavier mass is only rough, and the interpolation's noise can make it far too light.", "The calculated cell is nearly 4 copies of a smaller one. That folds the bands, so the next band can be the same one, brought from another wavevector.", "These masses can depend strongly on the U, and with the same U two codes differed by a quarter in one of our tests. Real carriers in such a crystal may hop as small polarons, which are left out.", "The remaining notes are on the crystal's structure and ground state.", "In our tests on oxides, the gap in r²SCAN with a U missed measured ones by 0.5 eV on average, and was about as often too wide as too narrow.", "r²SCAN+U can choose the wrong magnetic order, or give one to a crystal that really has none."], "caution": "Some of these results are doubtful; see the notes after them.", "values": {"electron_mass_mₑ": 17, "electron_masses_by_direction_mₑ": {"at 7° from the normal to the ac plane": 9.9, "at 8° from [10−1]": 22, "at 16° from [101]": 31}, "electron_density_of_states_mass_mₑ": 13, "effective_density_of_conduction_states_at_300_K_per_cm3": 1.2e+21, "distance_to_the_next_conduction_band_of_its_spin_eV": 0.04, "hole_mass_mₑ": 2.8, "hole_masses_by_direction_mₑ": {"along b": 0.96, "at 6° from [101]": "over 50", "at 25° from [10−1]": "over 50"}, "hole_density_of_states_mass_mₑ": 6.1, "effective_density_of_valence_states_at_300_K_per_cm3": 3.8e+20, "distance_to_the_next_valence_band_of_its_spin_eV": 0.39}, "structure": {"cell": {"a": 5.021, "b": 5.482, "c": 7.461, "alpha": 96.56, "beta": 90, "gamma": 89.73}, "sites": [["Ti", "1a", -0.0074, 0.0037, -0.0022], ["V", "1a", -0.0054, 0.4114, 0.2979], ["V", "1a", 0.4973, 0.5171, 0.4896], ["V", "1a", 0.4956, 0.9069, 0.7904], ["V", "1a", 0.4953, 0.5067, 0.9921], ["V", "1a", 0.501, 0.9005, 0.3005], ["V", "1a", 0.9962, 0.0157, 0.4921], ["V", "1a", 0.9969, 0.4061, 0.7929], ["O", "1a", 0.1491, 0.3611, 0.5505], ["O", "1a", 0.1451, 0.0566, 0.2317], ["O", "1a", 0.1806, 0.7122, 0.8986], ["O", "1a", 0.3058, 0.2001, 0.8969], ["O", "1a", 0.3403, 0.8668, 0.5503], ["O", "1a", 0.3396, 0.5507, 0.2338], ["O", "1a", 0.6445, 0.5582, 0.7438], ["O", "1a", 0.6611, 0.8626, 0.043], ["O", "1a", 0.6918, 0.2111, 0.3935], ["O", "1a", 0.8144, 0.7117, 0.3956], ["O", "1a", 0.8499, 0.0586, 0.7451], ["O", "1a", 0.843, 0.3559, 0.0405]], "relaxed_in": "r²SCAN+U (U = 1.4 eV on Ti and 1 eV on V)", "starting_structure": "a guess, made by putting other elements into another crystal's structure, and relaxing or resizing it with learned potentials"}, "ground_state": {"method": "r²SCAN+U", "program": "dft", "energy_above_hull_meV_per_atom": 2, "magnetic_order": "antiferromagnetic"}, "notes_on_the_results": {"notes": ["Holes: 0.96 mₑ along b, 66 at 6° from [101] and 420 at 25° from [10−1], with a harmonic mean of 2.85. Their density-of-states mass, with all bands and valleys, is 6.10 mₑ. At the edge's own wavevector, the next band of its spin lies 0.50 eV lower. Among the states within 0.1 eV of the edge, that vertical distance falls to about 0.39 eV.", "The gap of these bands, 0.50 eV, is well under HSE06's, 1.07, but HSE06 can overstate the gaps of such compounds, so either may be the nearer.", "The real crystal may be a metal, without these band edges.", "The remaining notes are on the crystal's structure and ground state.", "Against the structure on which the magnetic orders were first compared, the lowest one's relaxation strains the crystal by up to 1.1% and shifts atoms by up to 0.08 Å."], "on_the_method": {"known_error": "We have no test on magnets or on bands as narrow as its electrons', whose masses depend strongly on the functional and the U, and whose real carriers often hop as small polarons."}}, "run_times": {"this_property": ["r²SCAN+U single point with band energies, 6 runs (40 atoms, 96 k-points, spin-polarised): from 58 s (bands at 1 k-point) to 4.9 min (bands at 320 k-points) on 16 vCPUs (AMD EPYC), summing to 21 min.", "BoltzTraP2, band interpolation and Boltzmann transport (40 atoms, 14 bands, 592 irreducible k-points): 13 s on 4 vCPUs (Intel Xeon).", "Together these used 5.5 vCPU-hours."]}}